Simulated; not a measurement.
{"formula": "Cs2SiO2(OH)2", "space_group": "P-1", "property": "band gap", "method": {"name": "HSE06, without phonons or spin–orbit coupling, but for the values that name the coupling", "program": "dft", "known_error": "In our tests on crystals other than halides to which it gave 4 to 6 eV, HSE06 missed 14 measured band gaps by 0.4 eV on average, nearly always too narrow, and 28 edges of absorption by as much, either way."}, "notes": ["Coordinates of k are in the reciprocal axes of the conventional cell."], "structure": {"cell": {"a": 6.323, "b": 6.294, "c": 8.463, "alpha": 75.02, "beta": 70.38, "gamma": 80.32}, "sites": [["Cs", "2i", 0.173, 0.1957, 0.3177], ["Cs", "2i", 0.2178, 0.7738, 0.0388], ["H", "2i", 0.2362, 0.4787, 0.526], ["H", "2i", 0.3879, 0.7174, 0.5722], ["Si", "2i", 0.3805, 0.3845, 0.7334], ["O", "2i", 0.1954, 0.3636, 0.6337], ["O", "2i", 0.288, 0.288, 0.9348], ["O", "2i", 0.3694, 0.7083, 0.367], ["O", "2i", 0.3748, 0.6644, 0.6957]], "relaxed_in": "r²SCAN", "starting_structure": "a calculated one from the Materials Project"}, "values": {"band_gap_eV": 5.58, "gap_type": "indirect", "valence_top_at": "zone-boundary point k = (0, 0, 0.5)", "conduction_bottom_at": "Γ", "least_direct_gap_eV": 5.64, "least_direct_gap_at": "Γ", "band_gap_with_spin_orbit_eV": 5.59}, "ground_state": {"method": "r²SCAN", "program": "dft", "energy_above_hull_meV_per_atom": 47, "band_gap_eV": 4.64, "magnetic_order": "none"}, "notes_on_the_results": {"notes": ["The gap with spin–orbit coupling is HSE06's, plus the 0.01 eV that the coupling adds to the gap in r²SCAN on this structure."]}, "run_times": {"this_property": ["HSE06 single point with band energies (18 atoms, 18 k-points, bands at 6 k-points): 11 s on 16 vCPUs (AMD EPYC).", "r²SCAN+SOC single point with band energies (18 atoms, 40 k-points, with a search for the band edges over many further k-points): 33 s on 16 vCPUs (Intel Xeon).", "Together these used 12 vCPU-minutes.", "Of these, the runs added for a study of the band edges with spin–orbit coupling (methods run: r²SCAN+SOC) used 8.8 vCPU-minutes.", "A calculation may also rest on runs that weren't added for it."]}}